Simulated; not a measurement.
{"formula": "Ca(SCN)2", "space_group": "C2/c", "property": "point defect", "of": {"defect": "S vacancy"}, "method": {"name": "r²SCAN supercell at one k-point, searched from several starting structures in PBEsol, corrected for its size, and set against HSE06's band edges", "program": "VASP 6.6.1, with our DFT code for the band edges and the permittivity, and pydefect 0.10.1 for the correction", "known_error": "Seven anion vacancies' levels were 0.6 eV from measured ones on average; formation energies were 0.5 eV off for Schottky and Frenkel pairs, nearly all in halides, and a like calculation of neutral oxygen vacancies was 0.8 eV off."}, "notes": ["Charges from +2 to 0 were calculated, in a supercell of 56 atoms whose images lie 10.1 Å apart. There, at one mean-value k-point, away from Γ, VASP relaxed four defect structures with PBEsol, and then, with r²SCAN, the best at each charge that the defect held. A relaxation stops, often at its first step in the second functional, once it is predicted to gain under 4 meV more in the first or 8 meV in the second, and that gain is counted. One that runs out of steps may have up to 50 meV left. The size correction (after Kumagai and Oba) uses a static permittivity of 5.7 to 8.6 by axis.", "The remaining notes are on the crystal's structure and ground state.", "The gap in r²SCAN is typically 20 to 30% too narrow, by our tests."], "caution": "Some of these results are doubtful; see the notes after them.", "structure": {"cell": {"a": 9.754, "b": 6.404, "c": 7.761, "beta": 90.29}, "sites": [["Ca", "4e", 0, 0.0883, 0.25], ["C", "8f", 0.1162, 0.3599, 0.8979], ["N", "8f", 0.0566, 0.2128, 0.95], ["S", "8f", 0.2006, 0.4426, 0.3233]], "relaxed_in": "r²SCAN", "starting_structure": "a measured one from the Crystallography Open Database"}, "values": {"host_band_gap_eV": 4.6, "stable_charges": [0], "further_charges_may_be_stable": true, "transition_levels": [], "formation_energy_with_fermi_level_at_valence_band_top_eV": {"0": 1.49}, "formation_energy_with_fermi_level_in_mid_gap_eV": 1.49, "growth_for_these_energies": {"chemical_potentials_from_elements_at_0_K_eV": {"S": 0.0}, "in_equilibrium_with": ["the phases into which the crystal would decompose, in its place", "elemental S"]}}, "ground_state": {"method": "r²SCAN", "program": "our DFT code", "energy_above_hull_meV_per_atom": 193, "magnetic_order": "none"}, "notes_on_the_results": {"notes": ["Aligned by the mean electrostatic potential, HSE06's valence-band top lies 0.38 eV below r²SCAN's, and its conduction-band bottom 0.37 eV above r²SCAN's, whose gap is 3.84 eV with the supercell's settings. Unless it is said below, a deep level stays put while those edges move, so its depth changes by that edge's shift.", "The defect is neutral at every Fermi level, with no level in the gap.", "At a charge of 0, its nearest C (at first 1.62 Å away) moves about 0.05 Å inwards.", "By these energies the crystal can't form from N₂ at 1000 K and 1 bar (−1.03 eV for N), so, of the growths that its competing phases allow, the one that needs the least of that gas is taken, whether or not it is the best. These energies put the crystal 188 meV per atom above its competing phases of other formulas, so it is taken as level with them, which narrows the chemical potentials' range or fixes them.", "No run was made at a negative charge, since the search stops where PBEsol shows no level of the defect's own for more electrons, so such a state isn't ruled out.", "With the Fermi level at the conduction-band bottom, N on S's site and a distant vacancy of N together cost 2.8 eV less, so there this vacancy may turn into such a pair.", "No growth is in equilibrium with so unstable a crystal. Its own atoms' chemical potentials are on average 0.19 eV higher than those that are used, and one element's may be many times that, which would shift the formation energies, but not the levels.", "HSE06 often makes so wide a gap too narrow, by a few tenths of an eV or, in the widest, by over 2 eV, so levels may lie further from one edge or both than is given, and one just inside the true gap may be missed. The edges' error also passes into the formation energies of charged states, and of those with a shallow or localised carrier."]}, "run_times": {"this_property": ["Our DFT code, r²SCAN single point (14 atoms, 48 k-points): 9 s on 4 vCPUs (Intel Xeon Platinum 8488C).", "Our DFT code, HSE06 single point with band energies (14 atoms, 24 k-points, bands at 7 k-points): 73 s on 16 vCPUs (AMD EPYC).", "Our DFT code, r²SCAN single point with band energies (14 atoms, 75 k-points, bands at 4 k-points): 12 s on 4 vCPUs (AMD EPYC).", "Our DFT code, r²SCAN DFPT Γ-point phonons, permittivity and Born charges with their ground state (14 atoms, 48 k-points, further k-points of its own for the field's response): 26 s on 16 vCPUs (AMD EPYC).", "pydefect, finite-size charge corrections, 3 runs: 2 to 3 s each on 4 vCPUs, summing to 7 s.", "Its runs, timed or not, include those on the perfect crystal, and any on an element, but not those behind its hull of competing phases."]}}